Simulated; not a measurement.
{"material": "amorphous Zn₀.₈Si₀.₂O₀.₇₃N₀.₃₁ on GaN", "family": "amorphous insulators on GaN and silicon carbide", "design": {"channel": "GaN", "host": "Zn", "guest": "Si", "share": 0.2, "nitrogen": 0.3}, "what": "one periodic stack of amorphous Zn₀.₈Si₀.₂O₀.₇₃N₀.₃₁ and GaN(0001), with two interfaces", "formula": "Ga120Zn60H18N146O60Si15", "method": "Quenched from the melt with the learned potential PET-MAD, and partly relaxed in r²SCAN with the channel's inner planes held. The barriers use this stack's line-up, HSE06 edges for the channel, and dielectric-dependent PBE0 edges for the vibrating glass. The channel is two mirrored halves, whose backs are capped with hydrogen and face each other across a gap.", "check_against_measurements": {"summary": "Barriers for holes were compared with 18 photoemission values from three groups, mostly of simple oxides on GaN. A change of insulator within one group's values was 0.63 eV off, against 1.03 eV for predicting no change, but among the metal oxides alone it was hardly better than predicting no change. Barriers for electrons failed the same check (1.6 eV off, no better than no change), and oxynitrides, the interface's own dipole and the other properties are unchecked.", "properties": {"barrier for holes": {"bar": "missed, with an error in a change of 0.63 eV, where 0.5 was allowed and predicting no change gives 1.03", "least_change_taken_as_resolved": "0.65 eV"}}, "failed": {"barrier for electrons": "an error in a change of 1.63 eV, against a bar of 0.50 and 1.60 for predicting no change"}}, "known_limit": "Against 12 measured cases on GaN and SiC, ten of this method's conduction edges were within about 0.8 eV, as often high as low. MgO's was about 3 eV too low, and that of an oxide of Al and Ti 1.5 eV too high. So a change in the barrier for electrons between insulators was no better than predicting none.", "caveats": ["By our own rule, a cell is partly crystallised if its cations' strongest Bragg peak is over half a perfect crystal's. Glassy ones have 0.15 to 0.4 of it, and some lie between.", "The hybrid's gaps of these glasses can miss those of real films by about 2 eV either way. Silica's is 9.9 eV against a measured 8.9 (Afanas'ev and Stesmans, 2000), and MgO's barriers on GaN are 2.3 eV for holes and 0.1 for electrons, against a measured 1.2 and 2.8 (Supardan and colleagues, 2019)."], "against_photoemission": "This very pair wasn't compared. In the check's ZnO on GaN, the barrier for holes is 0.71 eV below one group's measured value. Nitrogen moves the valence edge, and this design may miss by another amount.", "quench_ps": 15.0, "partly_crystallised": false, "strongest_bragg_peak_of_the_cations": 0.169, "barriers_ev": {"electrons": 0.26, "holes": -0.073}, "r2scan_gap_at_one_k_point_ev": 1.091, "largest_force_left_ev_angstrom": 0.062, "structure_from_learned_potential": {"lattice_angstrom": [[9.567, 5.524, 0.0], [-9.567, 5.524, 0.0], [0.0, 0.0, 49.53]], "sites_fractional": [["Ga", 0.0027, 0.5051, 0.5665], ["Ga", 0.1668, 0.8324, 0.5658], ["Ga", 0.0031, 0.0022, 0.564], ["Ga", 0.1618, 0.3296, 0.5674], ["Ga", 0.3423, 0.6642, 0.5653], ["Ga", 0.3342, 0.1663, 0.5648], ["Ga", 0.4986, 0.4968, 0.5637], ["Ga", 0.6697, 0.8401, 0.564], ["Ga", 0.499, 0.998, 0.5665], ["Ga", 0.6655, 0.3303, 0.5659], ["Ga", 0.8317, 0.6703, 0.5669], ["Ga", 0.8312, 0.1695, 0.5684], ["N", 0.1734, 0.6671, 0.5543], ["N", 0.3323, 0.9989, 0.5536], ["N", 0.1689, 0.1681, 0.5533], ["N", 0.3291, 0.4917, 0.5529], ["N", 0.5016, 0.8345, 0.5524], ["N", 0.5007, 0.3321, 0.5524], ["N", 0.6644, 0.6674, 0.5535], ["N", 0.8384, 0.008, 0.5527], ["N", 0.6645, 0.1652, 0.5533], ["N", 0.8326, 0.5024, 0.555], ["N", 0.9997, 0.8314, 0.5529], ["N", 0.9986, 0.3363, 0.5545], ["Ga", 0.1676, 0.6665, 0.5141], ["Ga", 0.3336, 0.9997, 0.5139], ["Ga", 0.1671, 0.1675, 0.5137], ["Ga", 0.3319, 0.4983, 0.5136], ["Ga", 0.5002, 0.8339, 0.5134], ["Ga", 0.5003, 0.3329, 0.5132], ["Ga", 0.6668, 0.667, 0.5136], ["Ga", 0.8343, 0.0022, 0.5136], ["Ga", 0.6667, 0.1661, 0.5141], ["Ga", 0.8332, 0.5003, 0.5144], ["Ga", 0.9999, 0.8328, 0.5136], ["Ga", 0.9994, 0.3332, 0.5146], ["N", 0.0, 0.5, 0.5011], ["N", 0.1667, 0.8333, 0.5011], ["N", 0.0, 0.0, 0.5011], ["N", 0.1667, 0.3333, 0.5011], ["N", 0.3333, 0.6667, 0.5011], ["N", 0.3333, 0.1667, 0.5011], ["N", 0.5, 0.5, 0.5011], ["N", 0.6667, 0.8333, 0.5011], ["N", 0.5, 0.0, 0.5011], ["N", 0.6667, 0.3333, 0.5011], ["N", 0.8333, 0.6667, 0.5011], ["N", 0.8333, 0.1667, 0.5011], ["Ga", 0.0, 0.5, 0.4616], ["Ga", 0.1667, 0.8333, 0.4616], ["Ga", 0.0, 0.0, 0.4616], ["Ga", 0.1667, 0.3333, 0.4616], ["Ga", 0.3333, 0.6667, 0.4616], ["Ga", 0.3333, 0.1667, 0.4616], ["Ga", 0.5, 0.5, 0.4616], ["Ga", 0.6667, 0.8333, 0.4616], ["Ga", 0.5, 0.0, 0.4616], ["Ga", 0.6667, 0.3333, 0.4616], ["Ga", 0.8333, 0.6667, 0.4616], ["Ga", 0.8333, 0.1667, 0.4616], ["N", 0.1667, 0.6667, 0.4487], ["N", 0.3333, 1.0, 0.4487], ["N", 0.1667, 0.1667, 0.4487], ["N", 0.3333, 0.5, 0.4487], ["N", 0.5, 0.8333, 0.4487], ["N", 0.5, 0.3333, 0.4487], ["N", 0.6667, 0.6667, 0.4487], ["N", 0.8333, 1.0, 0.4487], ["N", 0.6667, 0.1667, 0.4487], ["N", 0.8333, 0.5, 0.4487], ["N", 0.0, 0.8333, 0.4487], ["N", 1.0, 0.3333, 0.4487], ["Ga", 0.1667, 0.6667, 0.4092], ["Ga", 0.3333, 1.0, 0.4092], ["Ga", 0.1667, 0.1667, 0.4092], ["Ga", 0.3333, 0.5, 0.4092], ["Ga", 0.5, 0.8333, 0.4092], ["Ga", 0.5, 0.3333, 0.4092], ["Ga", 0.6667, 0.6667, 0.4092], ["Ga", 0.8333, 1.0, 0.4092], ["Ga", 0.6667, 0.1667, 0.4092], ["Ga", 0.8333, 0.5, 0.4092], ["Ga", 0.0, 0.8333, 0.4092], ["Ga", 1.0, 0.3333, 0.4092], ["N", 0.0, 0.5, 0.3962], ["N", 0.1667, 0.8333, 0.3962], ["N", 0.0, 0.0, 0.3962], ["N", 0.1667, 0.3333, 0.3962], ["N", 0.3333, 0.6667, 0.3962], ["N", 0.3333, 0.1667, 0.3962], ["N", 0.5, 0.5, 0.3962], ["N", 0.6667, 0.8333, 0.3962], ["N", 0.5, 0.0, 0.3962], ["N", 0.6667, 0.3333, 0.3962], ["N", 0.8333, 0.6667, 0.3962], ["N", 0.8333, 0.1667, 0.3962], ["Ga", 0.0, 0.5, 0.3567], ["Ga", 0.1667, 0.8333, 0.3567], ["Ga", 0.0, 0.0, 0.3567], ["Ga", 0.1667, 0.3333, 0.3567], ["Ga", 0.3333, 0.6667, 0.3567], ["Ga", 0.3333, 0.1667, 0.3567], ["Ga", 0.5, 0.5, 0.3567], ["Ga", 0.6667, 0.8333, 0.3567], ["Ga", 0.5, 0.0, 0.3567], ["Ga", 0.6667, 0.3333, 0.3567], ["Ga", 0.8333, 0.6667, 0.3567], ["Ga", 0.8333, 0.1667, 0.3567], ["N", 0.1667, 0.6667, 0.3438], ["N", 0.3333, 1.0, 0.3438], ["N", 0.1667, 0.1667, 0.3438], ["N", 0.3333, 0.5, 0.3438], ["N", 0.5, 0.8333, 0.3438], ["N", 0.5, 0.3333, 0.3438], ["N", 0.6667, 0.6667, 0.3438], ["N", 0.8333, 1.0, 0.3438], ["N", 0.6667, 0.1667, 0.3438], ["N", 0.8333, 0.5, 0.3438], ["N", 0.0, 0.8333, 0.3438], ["N", 1.0, 0.3333, 0.3438], ["H", 0.3333, 1.0, 0.3232], ["H", 0.1667, 0.1667, 0.3232], ["H", 0.3333, 0.5, 0.3232], ["H", 0.5, 0.8333, 0.3232], ["H", 0.6667, 0.6667, 0.3232], ["H", 0.6667, 0.1667, 0.3232], ["H", 0.8333, 0.5, 0.3232], ["H", 0.0, 0.8333, 0.3232], ["H", 1.0, 0.3333, 0.3232], ["Ga", 0.0028, 0.5033, 0.9992], ["Ga", 0.1711, 0.8366, 0.9994], ["Ga", 0.0029, 0.0013, 0.0041], ["Ga", 0.1668, 0.3356, 0.9979], ["Ga", 0.341, 0.6687, 0.0023], ["Ga", 0.334, 0.172, 0.9987], ["Ga", 0.5031, 0.5026, 0.001], ["Ga", 0.6687, 0.835, 0.0038], ["Ga", 0.5011, 0.0015, 0.9982], ["Ga", 0.6718, 0.3394, 0.9995], ["Ga", 0.8371, 0.6748, 0.9985], ["Ga", 0.8353, 0.1708, 0.0012], ["N", 0.1713, 0.6677, 0.0123], ["N", 0.3366, 0.0054, 0.0118], ["N", 0.1698, 0.1718, 0.0127], ["N", 0.3343, 0.4984, 0.013], ["N", 0.5021, 0.8387, 0.0139], ["N", 0.5036, 0.3363, 0.0123], ["N", 0.6699, 0.6668, 0.014], ["N", 0.8349, 0.0046, 0.0145], ["N", 0.6667, 0.1697, 0.0122], ["N", 0.8372, 0.507, 0.0116], ["N", 0.0041, 0.8335, 0.0135], ["N", 0.0021, 0.3374, 0.0127], ["Ga", 0.1668, 0.6667, 0.0522], ["Ga", 0.334, 0.0009, 0.0517], ["Ga", 0.1684, 0.1685, 0.0524], ["Ga", 0.333, 0.499, 0.0525], ["Ga", 0.5, 0.8348, 0.0531], ["Ga", 0.5005, 0.3334, 0.0522], ["Ga", 0.6675, 0.666, 0.0531], ["Ga", 0.8335, 0.0012, 0.0535], ["Ga", 0.6661, 0.1667, 0.0521], ["Ga", 0.8339, 0.5012, 0.0518], ["Ga", 0.0004, 0.8321, 0.0528], ["Ga", 0.0009, 0.3342, 0.0522], ["N", 0.0, 0.5, 0.0654], ["N", 0.1667, 0.8333, 0.0654], ["N", 0.0, 0.0, 0.0654], ["N", 0.1667, 0.3333, 0.0654], ["N", 0.3333, 0.6667, 0.0654], ["N", 0.3333, 0.1667, 0.0654], ["N", 0.5, 0.5, 0.0654], ["N", 0.6667, 0.8333, 0.0654], ["N", 0.5, 0.0, 0.0654], ["N", 0.6667, 0.3333, 0.0654], ["N", 0.8333, 0.6667, 0.0654], ["N", 0.8333, 0.1667, 0.0654], ["Ga", 0.0, 0.5, 0.1049], ["Ga", 0.1667, 0.8333, 0.1049], ["Ga", 0.0, 0.0, 0.1049], ["Ga", 0.1667, 0.3333, 0.1049], ["Ga", 0.3333, 0.6667, 0.1049], ["Ga", 0.3333, 0.1667, 0.1049], ["Ga", 0.5, 0.5, 0.1049], ["Ga", 0.6667, 0.8333, 0.1049], ["Ga", 0.5, 0.0, 0.1049], ["Ga", 0.6667, 0.3333, 0.1049], ["Ga", 0.8333, 0.6667, 0.1049], ["Ga", 0.8333, 0.1667, 0.1049], ["N", 0.1667, 0.6667, 0.1178], ["N", 0.3333, 1.0, 0.1178], ["N", 0.1667, 0.1667, 0.1178], ["N", 0.3333, 0.5, 0.1178], ["N", 0.5, 0.8333, 0.1178], ["N", 0.5, 0.3333, 0.1178], ["N", 0.6667, 0.6667, 0.1178], ["N", 0.8333, 1.0, 0.1178], ["N", 0.6667, 0.1667, 0.1178], ["N", 0.8333, 0.5, 0.1178], ["N", 0.0, 0.8333, 0.1178], ["N", 1.0, 0.3333, 0.1178], ["Ga", 0.1667, 0.6667, 0.1573], ["Ga", 0.3333, 1.0, 0.1573], ["Ga", 0.1667, 0.1667, 0.1573], ["Ga", 0.3333, 0.5, 0.1573], ["Ga", 0.5, 0.8333, 0.1573], ["Ga", 0.5, 0.3333, 0.1573], ["Ga", 0.6667, 0.6667, 0.1573], ["Ga", 0.8333, 1.0, 0.1573], ["Ga", 0.6667, 0.1667, 0.1573], ["Ga", 0.8333, 0.5, 0.1573], ["Ga", 0.0, 0.8333, 0.1573], ["Ga", 1.0, 0.3333, 0.1573], ["N", 0.0, 0.5, 0.1702], ["N", 0.1667, 0.8333, 0.1702], ["N", 0.0, 0.0, 0.1702], ["N", 0.1667, 0.3333, 0.1702], ["N", 0.3333, 0.6667, 0.1702], ["N", 0.3333, 0.1667, 0.1702], ["N", 0.5, 0.5, 0.1702], ["N", 0.6667, 0.8333, 0.1702], ["N", 0.5, 0.0, 0.1702], ["N", 0.6667, 0.3333, 0.1702], ["N", 0.8333, 0.6667, 0.1702], ["N", 0.8333, 0.1667, 0.1702], ["Ga", 0.0, 0.5, 0.2097], ["Ga", 0.1667, 0.8333, 0.2097], ["Ga", 0.0, 0.0, 0.2097], ["Ga", 0.1667, 0.3333, 0.2097], ["Ga", 0.3333, 0.6667, 0.2097], ["Ga", 0.3333, 0.1667, 0.2097], ["Ga", 0.5, 0.5, 0.2097], ["Ga", 0.6667, 0.8333, 0.2097], ["Ga", 0.5, 0.0, 0.2097], ["Ga", 0.6667, 0.3333, 0.2097], ["Ga", 0.8333, 0.6667, 0.2097], ["Ga", 0.8333, 0.1667, 0.2097], ["N", 0.1667, 0.6667, 0.2227], ["N", 0.3333, 1.0, 0.2227], ["N", 0.1667, 0.1667, 0.2227], ["N", 0.3333, 0.5, 0.2227], ["N", 0.5, 0.8333, 0.2227], ["N", 0.5, 0.3333, 0.2227], ["N", 0.6667, 0.6667, 0.2227], ["N", 0.8333, 1.0, 0.2227], ["N", 0.6667, 0.1667, 0.2227], ["N", 0.8333, 0.5, 0.2227], ["N", 0.0, 0.8333, 0.2227], ["N", 1.0, 0.3333, 0.2227], ["H", 0.3333, 1.0, 0.2433], ["H", 0.1667, 0.1667, 0.2433], ["H", 0.3333, 0.5, 0.2433], ["H", 0.5, 0.8333, 0.2433], ["H", 0.6667, 0.6667, 0.2433], ["H", 0.6667, 0.1667, 0.2433], ["H", 0.8333, 0.5, 0.2433], ["H", 0.0, 0.8333, 0.2433], ["H", 1.0, 0.3333, 0.2433], ["N", 0.9055, 0.7859, 0.7887], ["N", 0.1592, 0.1746, 0.6514], ["Zn", 0.5514, 0.9428, 0.7507], ["O", 0.0045, 0.5389, 0.6045], ["Zn", 0.2337, 0.0717, 0.7685], ["Zn", 0.1874, 0.8816, 0.8459], ["Zn", 0.6735, 0.9537, 0.6792], ["O", 0.1226, 0.2919, 0.845], ["Si", 0.0941, 0.6832, 0.623], ["N", 0.817, 0.2996, 0.9043], ["Zn", 0.676, 0.3533, 0.8943], ["O", 0.3538, 0.1999, 0.9611], ["Zn", 0.6852, 0.5212, 0.944], ["Zn", 0.5046, 0.5247, 0.8965], ["Zn", 0.4596, 0.2044, 0.7279], ["Zn", 0.9968, 0.1575, 0.9495], ["O", 0.4972, 0.3062, 0.648], ["Si", 0.4403, 0.5619, 0.6209], ["O", 0.82, 0.7118, 0.6037], ["Zn", 0.5687, 0.8561, 0.6267], ["O", 0.462, 0.703, 0.7447], ["O", 0.4992, 0.9774, 0.6031], ["Zn", 0.6136, 0.496, 0.7175], ["O", 0.1572, 0.7476, 0.696], ["Zn", 0.3385, 0.8289, 0.9469], ["N", 0.6656, 0.507, 0.9051], ["Si", 0.1646, 0.316, 0.6364], ["O", 0.1759, 0.8222, 0.9626], ["O", 0.7076, 0.5718, 0.6742], ["Zn", 0.1753, 0.5052, 0.946], ["Zn", 0.712, 0.853, 0.8966], ["Zn", 0.2494, 0.8486, 0.7321], ["Zn", 0.2349, 0.428, 0.8722], ["N", 0.367, 0.2278, 0.8424], ["O", 0.5443, 0.6944, 0.9192], ["O", 0.0548, 0.3609, 0.6513], ["N", 0.1138, 0.1939, 0.7323], ["N", 0.7486, 0.6656, 0.7328], ["Zn", 0.4425, 0.8873, 0.8659], ["Si", 0.5242, 0.132, 0.7825], ["N", 0.4313, 0.203, 0.7658], ["Zn", 0.1652, 0.155, 0.8305], ["Zn", 0.0438, 0.603, 0.8316], ["O", 0.8143, 0.1955, 0.6044], ["O", 0.1376, 0.3095, 0.604], ["O", 0.8438, 0.4741, 0.7766], ["Zn", 0.094, 0.5607, 0.7113], ["O", 0.1855, 0.6092, 0.7496], ["Zn", 0.1785, 0.0464, 0.6267], ["Zn", 0.4651, 0.4212, 0.832], ["Zn", 0.2997, 0.3129, 0.94], ["N", 0.5825, 0.2125, 0.8128], ["Zn", 0.4179, 0.7307, 0.7071], ["Si", 0.4847, 0.1663, 0.8413], ["Si", 0.846, 0.8681, 0.6132], ["O", 0.2463, 0.6658, 0.9219], ["O", 0.3377, 0.111, 0.699], ["O", 0.0485, 0.9462, 0.8419], ["O", 0.248, 0.8075, 0.8782], ["Zn", 0.7552, 0.6013, 0.7898], ["O", 0.4149, 0.6545, 0.5986], ["N", 0.6717, 0.8228, 0.9652], ["N", 0.3119, 0.3631, 0.9027], ["Zn", 0.2611, 0.387, 0.7174], ["O", 0.8659, 0.0939, 0.686], ["N", 0.5041, 0.9987, 0.958], ["Zn", 0.0139, 0.4697, 0.7684], ["N", 0.1294, 0.8985, 0.7499], ["Zn", 0.7691, 0.3528, 0.8092], ["O", 0.3866, 0.9992, 0.8429], ["O", 0.3831, 0.6732, 0.9642], ["O", 0.6648, 0.1823, 0.7629], ["Zn", 0.8468, 0.6365, 0.8912], ["Si", 0.1581, 0.6665, 0.8957], ["O", 0.2368, 0.6911, 0.6347], ["Zn", 0.8658, 0.9236, 0.8011], ["O", 0.4896, 0.4587, 0.6035], ["N", 0.5464, 0.9795, 0.6556], ["Zn", 0.8091, 0.1158, 0.7751], ["O", 0.92, 0.6731, 0.8498], ["O", 0.6765, 0.3462, 0.9607], ["O", 0.63, 0.32, 0.603], ["O", 0.9996, 0.5056, 0.9608], ["O", 0.7773, 0.3045, 0.6546], ["N", 0.4387, 0.9497, 0.782], ["N", 0.1577, 0.3342, 0.9592], ["N", 0.0031, 0.6902, 0.6494], ["Zn", 0.9866, 0.0301, 0.6682], ["N", 0.1924, 0.7648, 0.8141], ["Zn", 0.8439, 0.3378, 0.943], ["Si", 0.3227, 0.5978, 0.7617], ["Si", 0.1362, 0.2715, 0.765], ["Zn", 0.3358, 0.2544, 0.8783], ["Zn", 0.8401, 0.7394, 0.6984], ["Si", 0.4917, 0.3123, 0.6157], ["O", 0.4325, 0.4214, 0.6988], ["O", 0.6005, 0.7689, 0.6943], ["O", 0.9753, 0.9862, 0.9671], ["O", 0.7185, 0.8852, 0.6006], ["O", 0.5645, 0.5094, 0.8], ["N", 0.835, 0.0712, 0.8121], ["Zn", 0.3613, 0.8997, 0.6317], ["Zn", 0.7726, 0.3484, 0.7399], ["O", 0.9232, 0.4046, 0.8342], ["O", 0.1565, 0.8231, 0.6032], ["O", 0.1632, 0.1766, 0.7884], ["N", 0.0063, 0.2988, 0.7763], ["Zn", 0.6551, 0.1369, 0.6293], ["O", 0.4484, 0.5465, 0.8571], ["Zn", 0.8219, 0.6663, 0.6439], ["N", 0.3233, 0.4605, 0.6435], ["O", 0.256, 0.5488, 0.6982], ["Si", 0.364, 0.8105, 0.8043], ["O", 0.4708, 0.8206, 0.8291], ["Zn", 0.9248, 0.779, 0.7498], ["Zn", 0.6751, 0.3784, 0.6719], ["O", 0.8542, 0.814, 0.882], ["O", 0.6385, 0.3342, 0.7119], ["Zn", 0.9889, 0.2677, 0.8175], ["O", 0.8437, 0.8718, 0.6453], ["O", 0.2397, 0.9413, 0.6549], ["Zn", 0.919, 0.3625, 0.6251], ["Zn", 0.9337, 0.3789, 0.8735], ["Si", 0.8359, 0.8563, 0.9526], ["O", 0.0001, 0.9864, 0.6018], ["O", 0.1264, 0.5325, 0.8761], ["Zn", 0.672, 0.9937, 0.9513], ["Si", 0.8946, 0.8086, 0.8506], ["Zn", 0.718, 0.9988, 0.8411], ["N", 0.8413, 0.7035, 0.9585], ["N", 0.7433, 0.9828, 0.7446], ["Zn", 0.6776, 0.7925, 0.7358], ["Zn", 0.089, 0.8087, 0.7895], ["N", 0.2962, 0.4298, 0.7598], ["O", 0.8334, 0.1704, 0.9627], ["Zn", 0.5539, 0.7061, 0.8353], ["O", 0.5156, 0.5308, 0.9622], ["N", 0.6338, 0.9465, 0.8758], ["Zn", 0.1361, 0.0299, 0.7175], ["O", 0.8412, 0.9516, 0.9264], ["O", 0.3435, 0.661, 0.7917], ["O", 0.7577, 0.7928, 0.8341], ["Zn", 0.2323, 0.5585, 0.6601], ["O", 0.3485, 0.1778, 0.6033], ["Si", 0.1024, 0.8168, 0.6727], ["Zn", 0.0039, 0.685, 0.9468], ["Zn", 0.4348, 0.3794, 0.7742], ["Zn", 0.897, 0.2842, 0.6816], ["Zn", 0.7051, 0.1215, 0.8907], ["Zn", 0.9116, 0.0994, 0.7254], ["Zn", 0.3337, 0.2518, 0.6734], ["Si", 0.5255, 0.6784, 0.9515], ["O", 0.4299, 0.9102, 0.7169], ["Zn", 0.4244, 0.0058, 0.6828], ["O", 0.5696, 0.6806, 0.6381], ["N", 0.0191, 0.893, 0.6889], ["O", 0.9271, 0.3885, 0.7153], ["O", 0.0142, 0.654, 0.9074], ["Zn", 0.4998, 0.1662, 0.9524], ["O", 0.5834, 0.2123, 0.8681], ["Zn", 0.5315, 0.5899, 0.6742]]}, "structure_after_r2scan": {"lattice_angstrom": [[9.567, 5.524, 0.0], [-9.567, 5.524, 0.0], [0.0, 0.0, 49.53]], "sites_fractional": [["Ga", 0.0019, 0.5033, 0.5668], ["Ga", 0.1656, 0.8308, 0.5661], ["Ga", 0.0006, 0.9998, 0.5651], ["Ga", 0.1618, 0.328, 0.5676], ["Ga", 0.3409, 0.6617, 0.5661], ["Ga", 0.3326, 0.1636, 0.5651], ["Ga", 0.4967, 0.4937, 0.5639], ["Ga", 0.6661, 0.8376, 0.5654], ["Ga", 0.498, 0.9986, 0.5686], ["Ga", 0.6648, 0.3299, 0.5663], ["Ga", 0.8302, 0.6686, 0.5671], ["Ga", 0.8298, 0.1663, 0.5688], ["N", 0.1724, 0.6656, 0.5544], ["N", 0.3312, 0.9968, 0.5537], ["N", 0.1668, 0.1653, 0.5535], ["N", 0.3285, 0.4905, 0.5527], ["N", 0.4993, 0.8342, 0.5534], ["N", 0.4991, 0.3297, 0.5523], ["N", 0.6623, 0.6651, 0.5536], ["N", 0.8365, 0.0053, 0.5529], ["N", 0.6635, 0.1641, 0.5538], ["N", 0.8325, 0.5017, 0.5549], ["N", 0.9984, 0.8301, 0.5531], ["N", 0.998, 0.3345, 0.5547], ["Ga", 0.1677, 0.6665, 0.5145], ["Ga", 0.3338, 0.9994, 0.5143], ["Ga", 0.1668, 0.167, 0.5141], ["Ga", 0.3319, 0.4983, 0.5137], ["Ga", 0.5, 0.8343, 0.5142], ["Ga", 0.5001, 0.3326, 0.5134], ["Ga", 0.6665, 0.667, 0.514], ["Ga", 0.834, 0.0019, 0.5141], ["Ga", 0.6663, 0.1657, 0.5147], ["Ga", 0.8331, 0.5004, 0.5146], ["Ga", 0.9998, 0.8329, 0.514], ["Ga", 0.9992, 0.3329, 0.5149], ["N", 0.0, 0.5, 0.5011], ["N", 0.1667, 0.8333, 0.5011], ["N", 0.0, 0.0, 0.5011], ["N", 0.1667, 0.3333, 0.5011], ["N", 0.3333, 0.6667, 0.5011], ["N", 0.3333, 0.1667, 0.5011], ["N", 0.5, 0.5, 0.5011], ["N", 0.6667, 0.8333, 0.5011], ["N", 0.5, 0.0, 0.5011], ["N", 0.6667, 0.3333, 0.5011], ["N", 0.8333, 0.6667, 0.5011], ["N", 0.8333, 0.1667, 0.5011], ["Ga", 0.0, 0.5, 0.4616], ["Ga", 0.1667, 0.8333, 0.4616], ["Ga", 0.0, 0.0, 0.4616], ["Ga", 0.1667, 0.3333, 0.4616], ["Ga", 0.3333, 0.6667, 0.4616], ["Ga", 0.3333, 0.1667, 0.4616], ["Ga", 0.5, 0.5, 0.4616], ["Ga", 0.6667, 0.8333, 0.4616], ["Ga", 0.5, 0.0, 0.4616], ["Ga", 0.6667, 0.3333, 0.4616], ["Ga", 0.8333, 0.6667, 0.4616], ["Ga", 0.8333, 0.1667, 0.4616], ["N", 0.1667, 0.6667, 0.4487], ["N", 0.3333, 1.0, 0.4487], ["N", 0.1667, 0.1667, 0.4487], ["N", 0.3333, 0.5, 0.4487], ["N", 0.5, 0.8333, 0.4487], ["N", 0.5, 0.3333, 0.4487], ["N", 0.6667, 0.6667, 0.4487], ["N", 0.8333, 1.0, 0.4487], ["N", 0.6667, 0.1667, 0.4487], ["N", 0.8333, 0.5, 0.4487], ["N", 0.0, 0.8333, 0.4487], ["N", 1.0, 0.3333, 0.4487], ["Ga", 0.1667, 0.6667, 0.4092], ["Ga", 0.3333, 1.0, 0.4092], ["Ga", 0.1667, 0.1667, 0.4092], ["Ga", 0.3333, 0.5, 0.4092], ["Ga", 0.5, 0.8333, 0.4092], ["Ga", 0.5, 0.3333, 0.4092], ["Ga", 0.6667, 0.6667, 0.4092], ["Ga", 0.8333, 1.0, 0.4092], ["Ga", 0.6667, 0.1667, 0.4092], ["Ga", 0.8333, 0.5, 0.4092], ["Ga", 0.0, 0.8333, 0.4092], ["Ga", 1.0, 0.3333, 0.4092], ["N", 0.0, 0.5, 0.3962], ["N", 0.1667, 0.8333, 0.3962], ["N", 0.0, 0.0, 0.3962], ["N", 0.1667, 0.3333, 0.3962], ["N", 0.3333, 0.6667, 0.3962], ["N", 0.3333, 0.1667, 0.3962], ["N", 0.5, 0.5, 0.3962], ["N", 0.6667, 0.8333, 0.3962], ["N", 0.5, 0.0, 0.3962], ["N", 0.6667, 0.3333, 0.3962], ["N", 0.8333, 0.6667, 0.3962], ["N", 0.8333, 0.1667, 0.3962], ["Ga", 0.0, 0.5, 0.3567], ["Ga", 0.1667, 0.8333, 0.3567], ["Ga", 0.0, 0.0, 0.3567], ["Ga", 0.1667, 0.3333, 0.3567], ["Ga", 0.3333, 0.6667, 0.3567], ["Ga", 0.3333, 0.1667, 0.3567], ["Ga", 0.5, 0.5, 0.3567], ["Ga", 0.6667, 0.8333, 0.3567], ["Ga", 0.5, 0.0, 0.3567], ["Ga", 0.6667, 0.3333, 0.3567], ["Ga", 0.8333, 0.6667, 0.3567], ["Ga", 0.8333, 0.1667, 0.3567], ["N", 0.1667, 0.6667, 0.3438], ["N", 0.3333, 1.0, 0.3438], ["N", 0.1667, 0.1667, 0.3438], ["N", 0.3333, 0.5, 0.3438], ["N", 0.5, 0.8333, 0.3438], ["N", 0.5, 0.3333, 0.3438], ["N", 0.6667, 0.6667, 0.3438], ["N", 0.8333, 1.0, 0.3438], ["N", 0.6667, 0.1667, 0.3438], ["N", 0.8333, 0.5, 0.3438], ["N", 0.0, 0.8333, 0.3438], ["N", 1.0, 0.3333, 0.3438], ["H", 0.3333, 1.0, 0.3232], ["H", 0.1667, 0.1667, 0.3232], ["H", 0.3333, 0.5, 0.3232], ["H", 0.5, 0.8333, 0.3232], ["H", 0.6667, 0.6667, 0.3232], ["H", 0.6667, 0.1667, 0.3232], ["H", 0.8333, 0.5, 0.3232], ["H", 0.0, 0.8333, 0.3232], ["H", 1.0, 0.3333, 0.3232], ["Ga", 0.0012, 0.5016, 0.999], ["Ga", 0.1698, 0.8351, 0.9992], ["Ga", 0.0017, 0.0002, 0.0037], ["Ga", 0.1642, 0.333, 0.9977], ["Ga", 0.3395, 0.6671, 0.0019], ["Ga", 0.3333, 0.1707, 0.9985], ["Ga", 0.5018, 0.5017, 0.0009], ["Ga", 0.6676, 0.8342, 0.0033], ["Ga", 0.4994, 0.9998, 0.9977], ["Ga", 0.6708, 0.3384, 0.9993], ["Ga", 0.8356, 0.6741, 0.9982], ["Ga", 0.8339, 0.1693, 0.0007], ["N", 0.1704, 0.6664, 0.0124], ["N", 0.3354, 0.004, 0.0118], ["N", 0.1687, 0.17, 0.0127], ["N", 0.3327, 0.4969, 0.013], ["N", 0.5011, 0.8374, 0.0138], ["N", 0.5027, 0.3358, 0.0124], ["N", 0.6687, 0.6663, 0.0141], ["N", 0.8339, 0.0035, 0.0145], ["N", 0.6654, 0.1683, 0.0122], ["N", 0.8362, 0.5064, 0.0117], ["N", 0.0032, 0.8328, 0.0135], ["N", 0.0003, 0.3357, 0.0128], ["Ga", 0.1667, 0.6664, 0.052], ["Ga", 0.3339, 0.0008, 0.0516], ["Ga", 0.1682, 0.1684, 0.0522], ["Ga", 0.3327, 0.4988, 0.0524], ["Ga", 0.4998, 0.8347, 0.0529], ["Ga", 0.5004, 0.3334, 0.052], ["Ga", 0.6675, 0.666, 0.0529], ["Ga", 0.8333, 0.0011, 0.0533], ["Ga", 0.6659, 0.1665, 0.0519], ["Ga", 0.8338, 0.5012, 0.0517], ["Ga", 0.0002, 0.832, 0.0526], ["Ga", 0.0005, 0.334, 0.0521], ["N", 0.0, 0.5, 0.0654], ["N", 0.1667, 0.8333, 0.0654], ["N", 0.0, 0.0, 0.0654], ["N", 0.1667, 0.3333, 0.0654], ["N", 0.3333, 0.6667, 0.0654], ["N", 0.3333, 0.1667, 0.0654], ["N", 0.5, 0.5, 0.0654], ["N", 0.6667, 0.8333, 0.0654], ["N", 0.5, 0.0, 0.0654], ["N", 0.6667, 0.3333, 0.0654], ["N", 0.8333, 0.6667, 0.0654], ["N", 0.8333, 0.1667, 0.0654], ["Ga", 0.0, 0.5, 0.1049], ["Ga", 0.1667, 0.8333, 0.1049], ["Ga", 0.0, 0.0, 0.1049], ["Ga", 0.1667, 0.3333, 0.1049], ["Ga", 0.3333, 0.6667, 0.1049], ["Ga", 0.3333, 0.1667, 0.1049], ["Ga", 0.5, 0.5, 0.1049], ["Ga", 0.6667, 0.8333, 0.1049], ["Ga", 0.5, 0.0, 0.1049], ["Ga", 0.6667, 0.3333, 0.1049], ["Ga", 0.8333, 0.6667, 0.1049], ["Ga", 0.8333, 0.1667, 0.1049], ["N", 0.1667, 0.6667, 0.1178], ["N", 0.3333, 1.0, 0.1178], ["N", 0.1667, 0.1667, 0.1178], ["N", 0.3333, 0.5, 0.1178], ["N", 0.5, 0.8333, 0.1178], ["N", 0.5, 0.3333, 0.1178], ["N", 0.6667, 0.6667, 0.1178], ["N", 0.8333, 1.0, 0.1178], ["N", 0.6667, 0.1667, 0.1178], ["N", 0.8333, 0.5, 0.1178], ["N", 0.0, 0.8333, 0.1178], ["N", 1.0, 0.3333, 0.1178], ["Ga", 0.1667, 0.6667, 0.1573], ["Ga", 0.3333, 1.0, 0.1573], ["Ga", 0.1667, 0.1667, 0.1573], ["Ga", 0.3333, 0.5, 0.1573], ["Ga", 0.5, 0.8333, 0.1573], ["Ga", 0.5, 0.3333, 0.1573], ["Ga", 0.6667, 0.6667, 0.1573], ["Ga", 0.8333, 1.0, 0.1573], ["Ga", 0.6667, 0.1667, 0.1573], ["Ga", 0.8333, 0.5, 0.1573], ["Ga", 0.0, 0.8333, 0.1573], ["Ga", 1.0, 0.3333, 0.1573], ["N", 0.0, 0.5, 0.1702], ["N", 0.1667, 0.8333, 0.1702], ["N", 0.0, 0.0, 0.1702], ["N", 0.1667, 0.3333, 0.1702], ["N", 0.3333, 0.6667, 0.1702], ["N", 0.3333, 0.1667, 0.1702], ["N", 0.5, 0.5, 0.1702], ["N", 0.6667, 0.8333, 0.1702], ["N", 0.5, 0.0, 0.1702], ["N", 0.6667, 0.3333, 0.1702], ["N", 0.8333, 0.6667, 0.1702], ["N", 0.8333, 0.1667, 0.1702], ["Ga", 0.0, 0.5, 0.2097], ["Ga", 0.1667, 0.8333, 0.2097], ["Ga", 0.0, 0.0, 0.2097], ["Ga", 0.1667, 0.3333, 0.2097], ["Ga", 0.3333, 0.6667, 0.2097], ["Ga", 0.3333, 0.1667, 0.2097], ["Ga", 0.5, 0.5, 0.2097], ["Ga", 0.6667, 0.8333, 0.2097], ["Ga", 0.5, 0.0, 0.2097], ["Ga", 0.6667, 0.3333, 0.2097], ["Ga", 0.8333, 0.6667, 0.2097], ["Ga", 0.8333, 0.1667, 0.2097], ["N", 0.1667, 0.6667, 0.2227], ["N", 0.3333, 1.0, 0.2227], ["N", 0.1667, 0.1667, 0.2227], ["N", 0.3333, 0.5, 0.2227], ["N", 0.5, 0.8333, 0.2227], ["N", 0.5, 0.3333, 0.2227], ["N", 0.6667, 0.6667, 0.2227], ["N", 0.8333, 1.0, 0.2227], ["N", 0.6667, 0.1667, 0.2227], ["N", 0.8333, 0.5, 0.2227], ["N", 0.0, 0.8333, 0.2227], ["N", 1.0, 0.3333, 0.2227], ["H", 0.3333, 1.0, 0.2433], ["H", 0.1667, 0.1667, 0.2433], ["H", 0.3333, 0.5, 0.2433], ["H", 0.5, 0.8333, 0.2433], ["H", 0.6667, 0.6667, 0.2433], ["H", 0.6667, 0.1667, 0.2433], ["H", 0.8333, 0.5, 0.2433], ["H", 0.0, 0.8333, 0.2433], ["H", 1.0, 0.3333, 0.2433], ["N", 0.8946, 0.7735, 0.7888], ["N", 0.157, 0.1615, 0.6507], ["Zn", 0.5249, 0.9149, 0.7514], ["O", 0.005, 0.5358, 0.6047], ["Zn", 0.2217, 0.058, 0.7686], ["Zn", 0.1769, 0.8696, 0.8459], ["Zn", 0.6583, 0.9766, 0.6965], ["O", 0.1029, 0.2737, 0.8452], ["Si", 0.0916, 0.682, 0.6231], ["N", 0.8083, 0.2893, 0.9043], ["Zn", 0.6654, 0.3425, 0.8948], ["O", 0.3523, 0.1963, 0.9613], ["Zn", 0.6821, 0.5195, 0.9437], ["Zn", 0.4934, 0.5156, 0.8962], ["Zn", 0.4488, 0.1919, 0.7281], ["Zn", 0.9905, 0.1537, 0.9478], ["O", 0.4916, 0.2983, 0.648], ["Si", 0.437, 0.5549, 0.6207], ["O", 0.8179, 0.7077, 0.6039], ["Zn", 0.6283, 0.835, 0.653], ["O", 0.4509, 0.6898, 0.7449], ["O", 0.4948, 0.9969, 0.6052], ["Zn", 0.6066, 0.4805, 0.7175], ["O", 0.1369, 0.7251, 0.6964], ["Zn", 0.3344, 0.8239, 0.946], ["N", 0.6537, 0.4963, 0.9055], ["Si", 0.1645, 0.3062, 0.6364], ["O", 0.1729, 0.8178, 0.9627], ["O", 0.699, 0.5535, 0.6748], ["Zn", 0.1711, 0.4974, 0.9453], ["Zn", 0.7096, 0.8487, 0.8953], ["Zn", 0.2335, 0.8282, 0.7315], ["Zn", 0.2212, 0.4171, 0.8711], ["N", 0.3567, 0.2163, 0.8428], ["O", 0.5413, 0.6892, 0.9191], ["O", 0.0509, 0.3482, 0.6508], ["N", 0.1066, 0.1756, 0.7339], ["N", 0.7378, 0.6533, 0.7328], ["Zn", 0.4293, 0.8738, 0.8669], ["Si", 0.5122, 0.1184, 0.783], ["N", 0.4205, 0.1894, 0.7664], ["Zn", 0.1549, 0.1425, 0.8305], ["Zn", 0.0306, 0.5883, 0.8309], ["O", 0.8166, 0.19, 0.6048], ["O", 0.1438, 0.3076, 0.604], ["O", 0.8321, 0.4607, 0.7758], ["Zn", 0.0795, 0.5419, 0.7115], ["O", 0.1747, 0.5953, 0.7501], ["Zn", 0.1843, 0.0286, 0.6276], ["Zn", 0.456, 0.4083, 0.8316], ["Zn", 0.2936, 0.3043, 0.9396], ["N", 0.5717, 0.1974, 0.8136], ["Zn", 0.4017, 0.7066, 0.7061], ["Si", 0.4738, 0.154, 0.8421], ["Si", 0.839, 0.8632, 0.613], ["O", 0.2382, 0.6572, 0.922], ["O", 0.3265, 0.0921, 0.6998], ["O", 0.0382, 0.934, 0.8424], ["O", 0.2358, 0.7967, 0.8792], ["Zn", 0.7442, 0.5884, 0.7889], ["O", 0.4032, 0.6442, 0.5997], ["N", 0.6691, 0.8215, 0.9649], ["N", 0.299, 0.3558, 0.9027], ["Zn", 0.2485, 0.3677, 0.718], ["O", 0.8654, 0.0856, 0.6867], ["N", 0.4995, 0.9949, 0.9578], ["Zn", 0.0018, 0.4534, 0.7679], ["N", 0.1204, 0.8824, 0.7504], ["Zn", 0.7573, 0.3397, 0.8081], ["O", 0.3762, 0.9873, 0.8443], ["O", 0.3813, 0.6709, 0.9642], ["O", 0.654, 0.1692, 0.7638], ["Zn", 0.835, 0.6211, 0.8905], ["Si", 0.1464, 0.6538, 0.8959], ["O", 0.2302, 0.6832, 0.6358], ["Zn", 0.8524, 0.9082, 0.801], ["O", 0.4778, 0.4475, 0.6029], ["N", 0.5559, 0.9665, 0.6606], ["Zn", 0.7902, 0.1014, 0.7723], ["O", 0.909, 0.6596, 0.8505], ["O", 0.6751, 0.345, 0.9611], ["O", 0.6343, 0.3314, 0.6029], ["O", 0.9963, 0.5012, 0.9612], ["O", 0.7726, 0.2898, 0.6546], ["N", 0.4276, 0.9356, 0.7828], ["N", 0.1527, 0.328, 0.9593], ["N", 0.9921, 0.6834, 0.6486], ["Zn", 0.982, 0.0215, 0.668], ["N", 0.1811, 0.7514, 0.8149], ["Zn", 0.8425, 0.3359, 0.9423], ["Si", 0.3111, 0.5834, 0.762], ["Si", 0.1252, 0.2562, 0.7658], ["Zn", 0.3212, 0.2454, 0.8782], ["Zn", 0.8278, 0.7228, 0.6975], ["Si", 0.4896, 0.3066, 0.6156], ["O", 0.4183, 0.3933, 0.7007], ["O", 0.5785, 0.7404, 0.6911], ["O", 0.9718, 0.9845, 0.967], ["O", 0.7124, 0.8788, 0.601], ["O", 0.5545, 0.4989, 0.8001], ["N", 0.8099, 0.0496, 0.8093], ["Zn", 0.3929, 0.8677, 0.6331], ["Zn", 0.7606, 0.3321, 0.7398], ["O", 0.9107, 0.3911, 0.8336], ["O", 0.1526, 0.8205, 0.6033], ["O", 0.151, 0.1618, 0.7893], ["N", 0.9908, 0.2799, 0.776], ["Zn", 0.6593, 0.1071, 0.6306], ["O", 0.4349, 0.5326, 0.8572], ["Zn", 0.8032, 0.6446, 0.6427], ["N", 0.3227, 0.4548, 0.6446], ["O", 0.2388, 0.5251, 0.6985], ["Si", 0.3515, 0.7957, 0.8049], ["O", 0.4591, 0.8069, 0.8298], ["Zn", 0.9154, 0.7667, 0.7497], ["Zn", 0.6675, 0.3601, 0.6718], ["O", 0.8493, 0.8037, 0.883], ["O", 0.6288, 0.3169, 0.7119], ["Zn", 0.9698, 0.2441, 0.8168], ["O", 0.8277, 0.8679, 0.6455], ["O", 0.2364, 0.922, 0.6565], ["Zn", 0.9134, 0.3587, 0.6254], ["Zn", 0.9195, 0.3657, 0.8723], ["Si", 0.8334, 0.8554, 0.9521], ["O", 0.9961, 0.9797, 0.6027], ["O", 0.1138, 0.5196, 0.8766], ["Zn", 0.6685, 0.9916, 0.9497], ["Si", 0.8854, 0.7967, 0.8511], ["Zn", 0.6915, 0.9822, 0.8387], ["N", 0.8388, 0.7024, 0.9585], ["N", 0.7141, 0.9726, 0.7365], ["Zn", 0.6642, 0.7765, 0.7335], ["Zn", 0.0803, 0.7976, 0.7894], ["N", 0.2838, 0.4156, 0.7606], ["O", 0.8291, 0.1668, 0.9627], ["Zn", 0.5446, 0.6934, 0.8359], ["O", 0.5142, 0.5296, 0.9626], ["N", 0.623, 0.9358, 0.8753], ["Zn", 0.1258, 0.012, 0.7177], ["O", 0.8388, 0.9524, 0.9261], ["O", 0.3336, 0.6482, 0.7921], ["O", 0.747, 0.7801, 0.8353], ["Zn", 0.2195, 0.5435, 0.6602], ["O", 0.348, 0.1718, 0.6032], ["Si", 0.0919, 0.8027, 0.6729], ["Zn", 0.0002, 0.6815, 0.9465], ["Zn", 0.4253, 0.3664, 0.7742], ["Zn", 0.8949, 0.2714, 0.681], ["Zn", 0.6952, 0.1118, 0.8898], ["Zn", 0.9104, 0.0918, 0.7256], ["Zn", 0.3242, 0.2283, 0.6738], ["Si", 0.5231, 0.6757, 0.9513], ["O", 0.4129, 0.8857, 0.7161], ["Zn", 0.4068, 0.9852, 0.682], ["O", 0.5773, 0.654, 0.6375], ["N", 0.0081, 0.8796, 0.6888], ["O", 0.9168, 0.3676, 0.7161], ["O", 0.0023, 0.6395, 0.908], ["Zn", 0.501, 0.1661, 0.9516], ["O", 0.5737, 0.2004, 0.8689], ["Zn", 0.5047, 0.5461, 0.6733]]}, "definitions": "The barrier for holes is the channel's valence edge less the insulator's, and that for electrons is the insulator's conduction edge less the channel's. By our own rule, the glass's valence edge passes over one filled level for every 20 anions, which in oxides usually puts it 0.2 to 0.7 eV under the highest, and with nitrogen can put it further. Its conduction edge passes over up to as many empty levels that are spread over fewer than ten atoms.", "run_times": ["r²SCAN and HSE06 on the channel's crystal (4 atoms): 11 s on 16 vCPUs (Intel Xeon).", "melt, quench and vibrations of the glass with PET-MAD, 6 runs (143 atoms): 1,059 to 3,430 s each on 4 vCPUs (AMD EPYC, Intel Xeon).", "r²SCAN relaxation of the glass in the DFT code, 6 runs (143 atoms): 361 to 1,495 s each on 16 vCPUs (Intel Xeon).", "levels of the glass in the DFT code, once with HSE06 and twice with dielectric-dependent PBE0, 6 runs (143 atoms): 1,026 to 1,611 s each on 16 vCPUs (Intel Xeon).", "melt and quench of the insulator on the channel with PET-MAD, 10 runs (329 atoms): 772 to 2,306 s each on 16 vCPUs (AMD EPYC, Intel Xeon).", "r²SCAN relaxation of the stack in the DFT code, 10 runs (419 atoms): 436 to 1,204 s each on 16 vCPUs (Intel Xeon)."]}